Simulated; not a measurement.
{"formula": "La2Fe2Ga", "space_group": "Immm", "property": "Bader charges", "method": {"name": "r²SCAN, with Bader's analysis of the density", "program": "our DFT code", "known_error": "In our tests on over 100 crystals, our DFT code's and VASP's mean charges of an element differed by 0.01 e in the median, and by about 0.3 e at most, in perchlorates, where our DFT code's match a calculation with all the electrons."}, "notes": ["A Bader charge is not an oxidation state: in a salt it's usually smaller, and in an alloy it also counts how the atoms share the space.", "Our own script averages the atoms' charges, and gives any maximum of the density on a bond between two like atoms of a non-metal or metalloid to those atoms.", "Electrons between the atoms, as in an electride, count as an atom's unless the density has a maximum there.", "The remaining notes are on the crystal's structure and ground state.", "r²SCAN puts the magnetic metals Cr, Fe and Co too low in energy beside many of their compounds, so one that has been made can seem unstable, most of all where that element is among its competing phases.", "r²SCAN can give a metal moments that are too large, or that the real one lacks, and can choose the wrong order."], "caution": "The crystal's structure or ground state is in some doubt; see the notes after the results.", "structure": {"cell": {"a": 4.331, "b": 5.403, "c": 9.531}, "sites": [["La", "4i", 0, 0, 0.3083], ["Fe", "4g", 0, 0.2611, 0], ["Ga", "2b", 0, 0.5, 0.5]], "relaxed_in": "r²SCAN", "starting_structure": "a guess, made by putting other elements into a known structure and scaling its cell"}, "values": {"mean_charges_e": {"La": 1.11, "Fe": -0.63, "Ga": -0.96}, "mean_basin_volumes_Å3": {"La": 24.3, "Fe": 19.7, "Ga": 23.4}}, "ground_state": {"method": "r²SCAN", "program": "our DFT code", "energy_above_hull_meV_per_atom": 218, "magnetic_order": "antiferromagnetic"}, "notes_on_the_results": {"notes": ["The remaining notes are on the crystal's structure and ground state.", "In its magnetic order, a distortion strains the crystal by up to 0.5%, which is averaged out in the structure that is given."]}, "run_times": {"this_property": ["Our DFT code, r²SCAN single point with Bader charges (10 atoms, 432 k-points, spin-polarised): 83 s on 16 vCPUs (AMD EPYC)."]}}